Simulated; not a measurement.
{"formula": "Li6Co2O7", "space_group": "P-1", "property": "refractive index and optical absorption", "method": {"name": "r²SCAN+U by independent particles, moved to HSE06's gap, without excitons, local fields, phonons or spin–orbit coupling", "program": "dft", "known_error": "We have no test on magnets, and in our tests on 54 other crystals with direct gaps over 1.2 eV, it missed the refractive index measured below the gap by 3% on average."}, "notes": ["The onsets share the error of HSE06's gap. In our tests on 44 magnetic insulators of 3d metals, HSE06 missed the measured gap, mostly an edge of absorption, by 0.7 eV on average, and was usually too wide.", "The remaining notes are on the crystal's structure and ground state.", "In our tests on oxides, the gap in r²SCAN with a U missed measured ones by 0.5 eV on average, and was about as often too wide as too narrow.", "r²SCAN+U can choose the wrong magnetic order, or give one to a crystal that really has none."], "caution": "Some of these results are doubtful; see the notes after them.", "values": {"refractive_index_at_long_wavelengths": 2.38, "electronic_permittivity": 5.66, "refractive_index_at_589_nm": 2.7, "refractive_index_at_589_nm_by_polarisation": {"at 20° from c": 2.48, "at 49° from a": 2.65, "at 47° from b": 2.94}, "birefringence_at_long_wavelengths": 0.216, "birefringence_at_589_nm": 0.467, "abbe_number": null, "onset_of_direct_absorption_at_1_per_μm_eV": 2.49, "onset_above_band_gap_eV": 0.11, "onset_of_direct_absorption_at_10_per_μm_eV": 2.63, "direct_absorption_at_589_nm_per_μm": 0, "efficiency_of_an_ideal_solar_cell_0.5_μm_thick_by_direct_absorption_percent": 12.1}, "structure": {"cell": {"a": 4.845, "b": 4.94, "c": 5.614, "alpha": 88.25, "beta": 73.31, "gamma": 79.48}, "sites": [["Li", "2i", 0.2649, 0.5772, 0.4416], ["Li", "2i", 0.2666, 0.1322, 0.1646], ["Li", "2i", 0.2816, 0.1356, 0.7038], ["Co", "2i", 0.2513, 0.6339, 0.9322], ["O", "1a", 0, 0, 0], ["O", "2i", -0.0036, 0.494, 0.2258], ["O", "2i", 0.4645, 0.7598, 0.6453], ["O", "2i", 0.4795, 0.714, 0.1211]], "relaxed_in": "r²SCAN+U (U = 2.3 eV on Co)", "starting_structure": "a calculated one from the Open Quantum Materials Database"}, "ground_state": {"method": "r²SCAN+U", "program": "dft", "energy_above_hull_meV_per_atom": 47, "magnetic_order": "antiferromagnetic"}, "notes_on_the_results": {"notes": ["Every transition is moved up by 1.24 eV, which makes the least direct gap 2.47 eV, as in HSE06. The band gap in HSE06 is 2.37 eV, and without phonons nothing is absorbed between the two.", "The transition across r²SCAN+U's least direct gap is weak: its Kane energy 2|p|²/m is 0.05 eV, as a mean over polarisations. No transition at that point up to 3.0 eV higher has a mean Kane energy of 1 eV.", "Some polarisation reaches 1 per μm at 2.47 eV, and at 2.59 eV all of them do, a spread of 0.12 eV. The first polarisation lies nearly perpendicular to the ac plane and the last at 4° from c, 87° apart.", "Up to 9 eV, the mean ε₂, smoothed by 0.1 eV, has a peak of 7.8 at 4.3 eV.", "The mean index rises by 0.6585 from 656 to 486 nm, for an Abbe number of 2.6, which doesn't count, since the crystal absorbs at or near those wavelengths.", "Sunlight (AM1.5G) offers 7.9 mA/cm² above the band gap of 2.37 eV, of which a film 500 nm thick on a mirror, with no reflection at its front, absorbs 6.4 by direct transitions. With only the radiative loss of a perfect absorber with that gap, a film's efficiency would be 12.1%. That is as uncertain as the absorption near the edge.", "The shift exceeds the gap that it corrects, so the strength of the absorption near the edge is uncertain. Where that absorption is strong, the index is uncertain too, even at long wavelengths. In a magnet one shift for all transitions is crude, and those within an ion's own shell, which colour many such crystals, are missing."]}, "run_times": {"this_property": ["HSE06 single point with band energies (30 atoms, 32 k-points, bands at 5 k-points, spin-polarised): 78 s on 16 vCPUs (AMD EPYC).", "r²SCAN+U single point with independent-particle optics (30 atoms, 160 k-points, 181 bands, k·p interpolation between the k-points, spin-polarised): 70 s on 16 vCPUs (AMD EPYC).", "r²SCAN+U single point with independent-particle optics (30 atoms, 160 k-points, 1 k-point for the optics, 56 empty bands, spin-polarised): 2.4 min on 16 vCPUs (Intel Xeon).", "Together these used 78 vCPU-minutes."]}}